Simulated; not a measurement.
{"formula": "Er3CuSnS7", "space_group": "P6_3", "property": "orbital make-up of the electronic states", "method": {"name": "r²SCAN, with Löwdin's projections of the states", "program": "our DFT code", "known_error": "In our tests on 61 crystals, our DFT code and VASP agreed within 0.05 eV on a centre and 1 point on a share nine times in ten, but another choice of orbitals often changes a share by 10 to 60% of itself, and typically moves a centre by 0.1 eV, or by 0.3 for an early metal's d and 0.7 for a metal's p."}, "notes": ["Our DFT code projects the states on free atoms' orbitals, made orthogonal by Löwdin's method, and our own script averages over energy, so counts and shares are approximate.", "A shell's centre is the mean energy of the middle 80% of its filled states, over all its element's atoms, and its marks are the means around their 10% and 90% points. Its count includes its share of the bonds, so a formally empty shell has one too.", "Energies are from the valence-band top, and states are counted down to −12 eV, or −17 for Er 5d, Sn 5s, Sn 5p and S 3p. A shell may have gaps between its marks, so its centre is a mean and needn't be a level. Weight in a distant band can pull a mark far out, and the centre too.", "The shares of the highest filled and the lowest empty state are means over any states that are degenerate with them. Those within 0.3 eV can differ, since a flatter band nearby can outweigh that state.", "The rest of the states lies in shells that aren't named, such as most elements' outer s, or in no orbital, as between the atoms. Most metals' empty p shells aren't projected on, so their neighbours' counts and shares take in part of that weight.", "The d shell of Er is wide enough to take in part of the neighbours' states, so its weight in the filled states can be too high.", "These states are calculated without spin–orbit coupling, which would split Sn 5p.", "The remaining notes are on the crystal's structure and ground state.", "Er is calculated as trivalent, with its 4f electrons held in the core, so their moment and levels are left out. Its PAW file is pslibrary's, regenerated with an added f projector that was set by agreement with VASP.", "r²SCAN puts Cu's and Ag's filled d levels too high, so such a compound's gap is typically 0.6 to 1.1 eV too narrow, and can close.", "The ground state's values with spin–orbit coupling are our DFT code's without it, plus the changes that VASP finds in r²SCAN, since our DFT code can't add it with our PAW files that hold 4f electrons in the core."], "structure": {"cell": {"a": 9.634, "c": 6.234}, "sites": [["Er", "6c", 0.1553, 0.3604, 0], ["Cu", "2a", 0, 0, 0.1217], ["Sn", "2b", "1/3", "2/3", 0.4358], ["S", "2b", "1/3", "2/3", 0.8182], ["S", "6c", 0.0817, 0.5592, 0.2521], ["S", "6c", 0.1191, 0.2628, 0.5859]], "relaxed_in": "r²SCAN", "starting_structure": "a calculated one from the Materials Project"}, "values": {"filled_shells": {"Er 5d": {"electrons_per_atom": 1.8, "centre_eV": null, "lower_mark_eV": null, "upper_mark_eV": -1.0}, "Cu 3d": {"electrons_per_atom": 9.7, "centre_eV": -1.75, "lower_mark_eV": -3.5, "upper_mark_eV": -0.4}, "Sn 5s": {"electrons_per_atom": 1.2, "centre_eV": -8.71, "lower_mark_eV": -13.8, "upper_mark_eV": -5.1}, "Sn 5p": {"electrons_per_atom": 1.9, "centre_eV": null, "lower_mark_eV": null, "upper_mark_eV": -2.2}, "S 3p": {"electrons_per_atom": 4.7, "centre_eV": -2.73, "lower_mark_eV": -4.7, "upper_mark_eV": -0.9}}, "shares_within_0.3_eV_of_the_valence_band_top_percent": {"S 3p": 56, "Cu 3d": 33, "Er 5d": 8, "the rest": 2}, "shares_within_0.3_eV_of_the_conduction_band_bottom_percent": {"S 3p": 36, "Sn 5s": 29, "Er 5d": 20, "Sn 5p": 4, "Cu 3d": 1, "the rest": 11}, "shares_of_the_highest_filled_state_percent": {"S 3p": 65, "Cu 3d": 28, "Er 5d": 4, "the rest": 2}, "shares_of_the_lowest_empty_state_percent": {"S 3p": 31, "Sn 5s": 30, "Er 5d": 21, "Sn 5p": 4, "the rest": 14}}, "ground_state": {"method": "r²SCAN", "program": "our DFT code", "energy_above_hull_meV_per_atom": 31, "magnetic_order_without_4f_moments": "none"}, "notes_on_the_results": {"notes": ["Part of Er 5d lies far down, among the s bands, which pull its lower mark down to −12.4 eV, and can pull its centre too, which comes out at −3.93 eV, so neither is given as a value.", "Part of Sn 5p lies far down, among the s bands, which pull its lower mark down to −12.9 eV, and can pull its centre too, which comes out at −6.41 eV, so neither is given as a value."]}, "run_times": {"this_property": ["Our DFT code, r²SCAN single point with density of states (24 atoms, 36 k-points, 441-point k-mesh for the density of states): 60 s on 16 vCPUs (AMD EPYC)."]}}